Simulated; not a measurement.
{"formula": "C28H28Cl6Fe2N4O2S2", "space_group": "P-1", "property": "refractive index and optical absorption", "method": {"name": "r²SCAN+rVV10 by independent particles, moved to HSE06's gap, without excitons, local fields, phonons or spin–orbit coupling", "program": "dft"}, "notes": ["The onsets rest on HSE06's gap, which is too narrow in such crystals, and leave out excitons, which lower a real edge and so take back much of that error, or reverse it. In our two tests, that gap lay 0.3 and 0.4 eV above the measured edge of absorption.", "Coordinates of k are in the reciprocal axes of the conventional cell.", "The remaining notes are on the crystal's structure and ground state.", "In a crystal of molecules, the gap in r²SCAN+rVV10 was typically 35 to 45% narrower than by G₀W₀ in our tests."], "caution": "Some of these results are doubtful; see the notes after them.", "structure": {"cell": {"a": 9.541, "b": 9.809, "c": 10.598, "alpha": 94.07, "beta": 112.83, "gamma": 115.58}, "sites": [["N", "2i", 0.0951, 0.0444, 0.1947], ["N", "2i", 0.2194, 0.0652, 0.4352], ["H", "2i", -0.0025, 0.3774, 0.0854], ["H", "2i", 0.0602, 0.7226, 0.1672], ["H", "2i", 0.1295, 0.971, 0.9667], ["H", "2i", 0.1226, 0.1478, 0.9749], ["H", "2i", 0.1934, 0.0391, 0.5176], ["H", "2i", 0.2229, 0.1183, 0.2185], ["H", "2i", 0.203, 0.3988, 0.3551], ["H", "2i", 0.2036, 0.4857, 0.9567], ["H", "2i", 0.2387, 0.7342, 0.439], ["H", "2i", 0.2906, 0.8382, 0.0607], ["H", "2i", 0.3705, 0.7493, 0.6815], ["H", "2i", 0.3907, 0.0781, 0.7352], ["H", "2i", 0.4661, 0.4257, 0.8533], ["H", "2i", 0.4652, 0.4796, 0.6077], ["Fe", "2i", 0.3269, 0.6436, 0.2387], ["C", "2i", 0.0422, 0.02, 0.9512], ["C", "2i", 0.0706, 0.002, 0.3039], ["C", "2i", 0.1361, 0.417, 0.1319], ["C", "2i", 0.2, 0.7688, 0.2242], ["C", "2i", 0.2454, 0.4291, 0.2751], ["C", "2i", 0.2448, 0.4748, 0.0639], ["C", "2i", 0.2936, 0.7743, 0.368], ["C", "2i", 0.3105, 0.7076, 0.7497], ["C", "2i", 0.3213, 0.8306, 0.1684], ["C", "2i", 0.3914, 0.1395, 0.4587], ["C", "2i", 0.4206, 0.4937, 0.2947], ["C", "2i", 0.4205, 0.5222, 0.1646], ["C", "2i", 0.4758, 0.842, 0.4024], ["C", "2i", 0.4916, 0.8753, 0.2771], ["O", "2i", 0.4304, 0.1837, 0.3649], ["S", "2i", 0.1254, 0.1265, 0.7107], ["Cl", "2i", 0.1838, 0.4986, 0.6869], ["Cl", "2i", 0.1759, 0.7909, 0.7418], ["Cl", "2i", 0.4843, 0.7721, 0.9253]], "relaxed_in": "r²SCAN+rVV10", "starting_structure": "a measured one from the Crystallography Open Database"}, "values": {"refractive_index_at_long_wavelengths": 1.79, "electronic_permittivity": 3.21, "refractive_index_at_589_nm": 1.83, "refractive_index_at_589_nm_by_polarisation": {"at 31° from c": 1.79, "at 33° from b": 1.8, "at 61° from b": 1.89}, "birefringence_at_long_wavelengths": 0.082, "birefringence_at_589_nm": 0.1, "abbe_number": 27, "onset_of_direct_absorption_at_1_per_μm_eV": 3.8, "onset_above_band_gap_eV": 0.02, "onset_of_direct_absorption_at_10_per_μm_eV": 3.86, "direct_absorption_at_589_nm_per_μm": 0, "efficiency_of_an_ideal_solar_cell_0.5_μm_thick_by_direct_absorption_percent": 0.3}, "ground_state": {"method": "r²SCAN+rVV10", "program": "dft", "energy_above_hull_meV_per_atom": 320, "magnetic_order": "none"}, "notes_on_the_results": {"notes": ["The shift to HSE06's gap, of 1.37 eV, is probably set by d or f levels. It would then be false for the other transitions, and this spectrum far from the real one.", "Every transition is moved up by 1.37 eV, which makes the least direct gap 3.79 eV, as in HSE06. That is also its band gap, to within 0.02 eV.", "The transition across r²SCAN+rVV10's least direct gap, at the zone-boundary point k = (0, 0, 0.5), is forbidden or nearly so: its Kane energy 2|p|²/m is under 0.01 eV. The first transition at that point whose mean Kane energy is 1 eV or more lies 1.76 eV higher. But absorption is strong just above that gap, so the transition across the least direct gap doesn't describe the edge.", "Some polarisation reaches 1 per μm at 3.79 eV, and at 3.94 eV all of them do, a spread of 0.15 eV. The first polarisation lies at 26° from b and the last at 32° from b, 48° apart.", "Up to 11 eV, the mean ε₂, smoothed by 0.1 eV, has 5 peaks, of which the lowest in energy and the most prominent are 0.76 at 3.9 eV, 2.6 at 5.6 eV, 5.1 at 6.7 eV and 2.7 at 9.7 eV.", "If this gap lies between the filled and the empty d levels of Fe, HSE06 may overstate it, since in pyrite it sets such levels over 1 eV farther apart than GW does (Zhang and Jiang, 2021, Front. Chem. 9, 747972). The onsets would then be too high, and the index too low.", "The remaining notes are on the crystal's structure and ground state.", "Its volume ends 7% smaller than in the measured structure from which it began. The calculation leaves out thermal and zero-point expansion."], "on_the_method": {"known_error": "In our test on pyrite, in which so large a shift was set by d levels, this method put the edge of absorption over 1 eV too high."}}, "run_times": {"this_property": ["HSE06 single point with band energies (72 atoms, 12 k-points, bands at 6 k-points): 45 s on 32 vCPUs (Intel Xeon).", "r²SCAN+rVV10 single point with independent-particle optics (72 atoms, 3×3×3 k-mesh, 323 bands, k·p interpolation between the k-points): 76 s on 16 vCPUs (Intel Xeon).", "r²SCAN+rVV10 single point with independent-particle optics (72 atoms, 3×3×3 k-mesh, 1 k-point for the optics, 105 empty bands): 56 s on 16 vCPUs (Intel Xeon).", "Together these used 59 vCPU-minutes."]}}